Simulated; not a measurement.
{"formula": "GdAgGe", "space_group": "P-62m", "property": "Bader charges", "method": {"name": "r²SCAN, with Bader's analysis of the density", "program": "our DFT code", "known_error": "In our tests on over 100 crystals, our DFT code's and VASP's mean charges of an element differed by 0.01 e in the median, and by about 0.3 e at most, in perchlorates, where our DFT code's match a calculation with all the electrons."}, "notes": ["Sites are numbered by element in the order of the structure's list, and are given only where an element's atoms differ by 0.05 e or more.", "A Bader charge is not an oxidation state: in a salt it's usually smaller, and in an alloy it also counts how the atoms share the space.", "Our own script averages the atoms' charges, and gives any maximum of the density on a bond between two like atoms of a non-metal or metalloid to those atoms.", "Electrons between the atoms, as in an electride, count as an atom's unless the density has a maximum there.", "The remaining notes are on the crystal's structure and ground state.", "r²SCAN can choose the wrong magnetic order in a metal."], "caution": "The crystal's structure or ground state is in some doubt; see the notes after the results.", "structure": {"cell": {"a": 7.19, "c": 4.241}, "sites": [["Gd", "3f", 0.4153, 0, 0], ["Ag", "3g", 0.7502, 0, 0.5], ["Ge", "1a", 0, 0, 0], ["Ge", "2d", "1/3", "2/3", 0.5]], "relaxed_in": "r²SCAN", "starting_structure": "a measured one from the Crystallography Open Database"}, "values": {"mean_charges_e": {"Gd": 1.54, "Ag": -0.42, "Ge": -1.11}, "charges_of_unlike_sites_e": {"Ge1": -0.79, "Ge2": -1.28}, "mean_basin_volumes_Å3": {"Gd": 18.3, "Ag": 21.2, "Ge": 23.9}}, "ground_state": {"method": "r²SCAN", "program": "our DFT code", "energy_above_hull_meV_per_atom": 0, "magnetic_order": "antiferromagnetic", "kind_of_order_is_decided_in_this_method": false}, "notes_on_the_results": {"notes": ["The remaining notes are on the crystal's structure and ground state.", "Learned potentials relaxed some other structures of this formula and put them higher, and DFT didn't calculate them, so one may still be lower.", "The magnetic order is undecided, since the lowest states are too close to rank with confidence."]}, "run_times": {"this_property": ["Our DFT code, r²SCAN single point with Bader charges (18 atoms, 288 k-points, spin-polarised): 3.2 min on 16 vCPUs (AMD EPYC)."]}}